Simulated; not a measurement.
{"formula": "SrCaZnAl", "space_group": "F-43m", "property": "plasma frequency and Fermi velocity", "method": {"name": "r²SCAN", "program": "The DFT code and BoltzTraP2 26.3.1", "known_error": "In our tests on 28 metals, its plasma frequencies missed the measured ones by 13% in the median and were mostly too high, most of all in the magnets Fe and FeSn, at 1.7 and 2.6 times the measured."}, "notes": ["BoltzTraP2 interpolated the bands from 165 irreducible k-points. The sums over the Fermi surface are at 300 K, without spin–orbit coupling. The plasma frequency is Drude's, unscreened. All electrons are taken to have one mean free path λ, which isn't calculated. Correlations that make electrons heavier are left out."], "values": {"plasma_frequency_eV": 4.98, "rms_fermi_velocity_1e5_m_per_s": 6.86, "resistivity_times_mean_free_path_1e-16_ohm_m2": 14.3}, "structure": {"cell": {"a": 7.634}, "sites": [["Sr", "4a", 0, 0, 0], ["Ca", "4b", 0.5, 0.5, 0.5], ["Zn", "4c", 0.25, 0.25, 0.25], ["Al", "4d", 0.75, 0.75, 0.75]], "relaxed_in": "r²SCAN", "starting_structure": "a calculated one from the Alexandria database"}, "ground_state": {"method": "r²SCAN", "program": "dft", "energy_above_hull_meV_per_atom": 103, "magnetic_order": "none"}, "notes_on_the_results": {"notes": ["On their own k-mesh, these sums have 0.56 states per eV and atom at the Fermi level."]}, "run_times": {"this_property": ["r²SCAN single point with band energies, 5 runs (4 atoms, 432 k-points): from 10 s (bands at 35 k-points) to 36 s (bands at 320 k-points) on 4 vCPUs (Intel Xeon), summing to 2.1 min.", "BoltzTraP2, band interpolation and Boltzmann transport, 3 runs (4 atoms, 4 bands): from 9 s (35 irreducible k-points) to 10 s (165 irreducible k-points) on 4 vCPUs (Intel Xeon), summing to 28 s.", "Together these used 10 vCPU-minutes."]}}